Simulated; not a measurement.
{"formula": "Cs2YF5", "space_group": "P4/mmm", "property": "relaxed structure and formation energy", "method": {"name": "r²SCAN", "program": "dft", "known_error": "On oxides and halides in our tests, it missed measured formation enthalpies by 0.07 eV per atom and volumes by 1% on average. Its competing phases and elements may have used any of our builds. Put on one zero, their energies agreed within 0.13 meV per atom in nine of ten, but about one magnetic run in fifty ended in another state."}, "notes": ["A learned potential took the relaxation's first steps, and DFT finished it. No distortion of lower symmetry was looked for, except any that an order of spins or orbitals brings, so the crystal may be unstable against one.", "The hull is built from a list of measured and predicted phases of these elements, in the same method. Most of those were relaxed by a learned potential and then loosely by DFT, which in a few left the potential's cell as it was.", "In our tests the cohesive energies of 22 transition metals missed by 0.4 eV per atom on average, and a compound carries its elements' errors in proportion.", "A label such as F1 counts that element's sites, in the structure's order.", "The formation energy is relative to bcc Cs, hcp Y (ferromagnetic in r²SCAN, unlike the real metal; the moments lower that metal by about 40 meV per Y atom) and F₂ molecules.", "Our list of phases has no other structure of this formula, so none was compared.", "The gap of a halide in r²SCAN is typically 25 to 35% too narrow, by our tests."], "structure": {"cell": {"a": 6.805, "c": 4.363}, "sites": [["Cs", "2e", 0, 0.5, 0.5], ["Y", "1a", 0, 0, 0], ["F", "1b", 0, 0, 0.5], ["F", "4j", 0.2228, 0.2228, 0]], "relaxed_in": "r²SCAN", "before_relaxation": {"source": "a calculated one, made by putting other elements into a structure from the Materials Project or the Crystallography Open Database and relaxing it with the learned potential PET-OMat", "space_group": "P4/mmm", "cell": {"a": 6.956, "c": 4.398}, "sites": [["Cs", "2e", 0, 0.5, 0.5], ["Y", "1a", 0, 0, 0], ["F", "1b", 0, 0, 0.5], ["F", "4j", 0.2195, 0.2195, 0]]}}, "values": {"formation_energy_eV_per_atom": -3.674, "energy_above_hull_meV_per_atom": 58, "cohesive_energy_eV_per_atom": 4.91, "band_gap_eV": 7.11, "gap_is_direct": false, "least_direct_gap_eV": 7.12, "density_g_per_cm3": 3.7, "volume_Å3_per_atom": 25.25, "magnetic_order": "none", "dimensions_of_bonding": 3, "is_polar": false, "nearest_neighbours_Å": {"Y–F": 2.14, "Cs–F": 3.26}, "neighbours": {"Cs": "10 F (8 at 3.26 and 2 at 3.40 Å)", "Y": "6 F (4 at 2.14 and 2 at 2.18 Å) [YF₆ octahedron]", "F1": "2 Y at 2.18 Å (180° apart) and 4 Cs at 3.40 Å", "F2": "1 Y at 2.14 Å and 4 Cs at 3.26 Å"}, "lowest_mixture_of_other_formulas": [{"formula": "Cs3YF6", "space_group": "C2/c", "share_of_atoms": 0.781, "formation_energy_eV_per_atom": -3.573, "structure_is_by_analogy": true}, {"formula": "CsY3F10", "space_group": "P6_3mc", "share_of_atoms": 0.219, "formation_energy_eV_per_atom": -4.297, "structure_is_by_analogy": true}], "energy_above_that_mixture_meV_per_atom": 58}, "notes_on_the_results": {"notes": ["Through its 6 F, Y shares corners with 2 Y (Y–F–Y 180°). That count leaves out Cs.", "No moments survive from a start with parallel spins.", "The band gap is indirect, from Z to Γ. The least direct gap lies at Γ."]}, "run_times": {"relaxation_and_ground_state": ["The learned potential PET-MAD, first guess at the structure, which DFT may not use (8 atoms): 13 s on 4 vCPUs (AMD EPYC).", "r²SCAN single point, 2 runs (8 atoms): 4 s (48 k-points, spin-polarised) and 4 s (180 k-points) on 4 vCPUs (AMD EPYC 9R45).", "r²SCAN relaxation (8 atoms, 48 k-points, 4 steps): 10 s on 4 vCPUs (Intel Xeon Platinum 8488C).", "r²SCAN single point with band energies, 2 runs (8 atoms, 48 k-points): 4 s (bands at 25 k-points) and 12 s (bands at 54 k-points) on 4 vCPUs.", "Together these used 3.1 vCPU-minutes."]}}